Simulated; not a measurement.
{"formula": "Nd2MoO4(SeO3)2", "space_group": "P-1", "property": "effective masses", "method": {"name": "r²SCAN without spin–orbit coupling or phonons, as the bare bands' conductivity masses, averaged over each edge's carriers at 300 K", "program": "Our DFT code and BoltzTraP2 26.3.1"}, "notes": ["A carrier's mass is the harmonic mean over directions.", "The distance to the next band is the least at one k-point, among the states within 0.1 eV of the edge.", "A density-of-states mass gives the effective density of states at 300 K, and can lie under the conductivity mass where a band isn't parabolic.", "Real 4f levels, which are left out, can lie within the gap, and then take the place of a band edge.", "Values are capped at 50 mₑ. A heavier mass is only rough, and the interpolation's noise can make it far too light.", "Coordinates of k are in the reciprocal axes of the conventional cell.", "The remaining notes are on the crystal's structure and ground state.", "Nd is calculated as trivalent, with its 4f electrons held in the core, so their moment and levels are left out. Its PAW file is pslibrary's, regenerated with an added f projector that was set by agreement with VASP.", "The gap in r²SCAN is usually too narrow, but the 4f levels that are left out, above all Pr's and Tb's, can really lie inside a wide gap, and make the real one narrower still."], "caution": "Some of these results are doubtful; see the notes after them.", "values": {"electron_mass_mₑ": 8.0, "electron_masses_by_direction_mₑ": {"at 14° from a": 4.1, "at 14° from the normal to the ac plane": 8.4, "normal to the ab plane": "over 50"}, "electron_density_of_states_mass_mₑ": 9.4, "effective_density_of_conduction_states_at_300_K_per_cm3": 7.2e+20, "conduction_bottom_at": "near k = (0.08, −0.2, 0.35)", "distance_to_the_next_conduction_band_eV": 0.01, "hole_mass_mₑ": 13, "hole_masses_by_direction_mₑ": {"at 4° from the normal to the ac plane": 6.0, "at 5° from a": 27, "at 2° from the normal to the ab plane": "over 50"}, "hole_density_of_states_mass_mₑ": 11, "effective_density_of_valence_states_at_300_K_per_cm3": 8.6e+20, "valence_top_at": "Γ", "distance_to_the_next_valence_band_eV": 0.0}, "structure": {"cell": {"a": 5.38, "b": 6.916, "c": 12.628, "alpha": 85.59, "beta": 83.86, "gamma": 70.03}, "sites": [["Nd", "2i", 0.0858, 0.3858, 0.3523], ["Nd", "2i", 0.1678, 0.1969, 0.048], ["Mo", "2i", 0.3633, 0.7769, 0.4405], ["Se", "2i", 0.2615, 0.9254, 0.7765], ["Se", "2i", 0.3963, 0.6038, 0.132], ["O", "2i", 0.1202, 0.7361, 0.7794], ["O", "2i", 0.1442, 0.9931, 0.9039], ["O", "2i", 0.1454, 0.6272, 0.4694], ["O", "2i", 0.1756, 0.0228, 0.3931], ["O", "2i", 0.1835, 0.665, 0.2417], ["O", "2i", 0.1852, 0.5587, 0.0467], ["O", "2i", 0.3574, 0.3434, 0.6468], ["O", "2i", 0.4148, 0.2158, 0.2029], ["O", "2i", 0.4364, 0.832, 0.0812], ["O", "2i", 0.4786, 0.7858, 0.5649]], "relaxed_in": "r²SCAN", "starting_structure": "a measured one from the Crystallography Open Database"}, "ground_state": {"method": "r²SCAN", "program": "our DFT code", "energy_above_hull_meV_per_atom": 0, "magnetic_order_without_4f_moments": "none"}, "notes_on_the_results": {"notes": ["Electrons, whose edge lies at a point near k = (0.08, −0.2, 0.35): 4.12 mₑ at 14° from a, 8.44 at 14° from the normal to the ac plane and 73 normal to the ab plane, with a harmonic mean of 8.01. Their density-of-states mass, with all bands and valleys, is 9.41 mₑ. At the edge's own wavevector, the next band lies 0.17 eV higher. Among the states within 0.1 eV of the edge, that vertical distance falls to about 0.01 eV.", "Holes, whose edge lies at Γ: 5.95 mₑ at 4° from the normal to the ac plane, 26.8 at 5° from a and 53 at 2° from the normal to the ab plane, with a harmonic mean of 13.4. Their density-of-states mass, with all bands and valleys, is 10.6 mₑ. At the edge's own wavevector, the next band lies 0.36 eV lower. Among the states within 0.1 eV of the edge, that vertical distance falls to zero."], "on_the_method": {"known_error": "We have no test on bands as narrow as its electrons' and holes', whose masses depend strongly on the functional, and whose real carriers often hop as small polarons."}}, "run_times": {"this_property": ["Our DFT code, r²SCAN single point with band energies, 6 runs (30 atoms, 24 k-points): from 10 s (bands at 2 k-points) to 58 s (bands at 320 k-points) on 16 vCPUs (AMD EPYC), summing to 3.6 min.", "BoltzTraP2, band interpolation and Boltzmann transport (30 atoms, 6 bands, 604 irreducible k-points): 6 s on 4 vCPUs (Intel Xeon).", "Together these used 57 vCPU-minutes."]}}